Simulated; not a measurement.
{"formula": "Er2Sn2O7", "space_group": "Fd-3m", "property": "elastic stiffness", "method": {"name": "r²SCAN, from the stresses under strains of about 1% with the atoms relaxed, at 0 K", "program": "our DFT code", "known_error": "In our tests of r²SCAN on semiconductors and insulators without moments, the bulk modulus was typically 6% from the measured one (167 crystals), and the shear modulus 4%, mostly too high (57)."}, "notes": ["The constants are the independent ones, in Voigt's notation.", "The first three moduli are a polycrystal's, as Hill's means of Reuss's and Voigt's bounds, and they give the sound speeds and the Debye temperature. The hydrostatic bulk modulus is a single crystal's, in the limit of zero pressure. The minimum conductivity is Cahill's estimate of what vibrations alone would carry in the same solid fully disordered, at high temperature, and isn't the crystal's.", "An elastically stable crystal can still have unstable vibrations.", "With 4f held in the core, any softening from those electrons' order or their response to a strain is left out. In our tests on 19 such crystals of trivalent lanthanides, eight of them elements, the bulk modulus was typically 4% from the measured one.", "The values leave out spin–orbit coupling.", "The remaining notes are on the crystal's structure and ground state.", "Er is calculated as trivalent, with its 4f electrons held in the core, so their moment and levels are left out. Its PAW file is pslibrary's, regenerated with an added f projector that was set by agreement with VASP.", "The gap in r²SCAN is usually too narrow, but the 4f levels that are left out, above all Pr's and Tb's, can really lie inside a wide gap, and make the real one narrower still.", "The ground state's values with spin–orbit coupling are our DFT code's without it, plus the changes that VASP finds in r²SCAN, since our DFT code can't add it with our PAW files that hold 4f electrons in the core."], "structure": {"origin_choice": 2, "cell": {"a": 10.328}, "sites": [["Er", "16c", 0, 0, 0], ["Sn", "16d", 0.5, 0.5, 0.5], ["O", "8a", 0.125, 0.125, 0.125], ["O", "48f", 0.4105, 0.125, 0.125]], "relaxed_in": "r²SCAN", "starting_structure": "a calculated one from the Materials Project"}, "values": {"bulk_modulus_GPa": 193, "shear_modulus_GPa": 106, "young_modulus_GPa": 268, "poisson_ratio": 0.27, "elastically_stable": true, "elastic_constants_GPa": {"C11": 351, "C12": 113, "C44": 98.2}, "density_g_per_cm3": 8.25, "hydrostatic_bulk_modulus_GPa": 193, "bulk_modulus_bounds_GPa": [193, 193], "shear_modulus_bounds_GPa": [105, 106], "universal_anisotropy_index": 0.04, "bulk_over_shear_modulus": 1.82, "young_moduli_along_x_y_z_GPa": [295, 295, 295], "linear_compressibilities_along_x_y_z_per_TPa": [1.73, 1.73, 1.73], "longitudinal_sound_speed_km_per_s": 6.36, "transverse_sound_speed_km_per_s": 3.58, "mean_sound_speed_km_per_s": 3.99, "debye_temperature_K": 511, "minimum_lattice_thermal_conductivity_W_per_m_K": 1.4}, "measured": ["Measured: bulk modulus 193 GPa (polycrystal, ultrasonic resonance)."], "ground_state": {"method": "r²SCAN", "program": "our DFT code", "energy_above_hull_meV_per_atom": 0, "magnetic_order_without_4f_moments": "none"}, "run_times": {"this_property": ["Our DFT code, r²SCAN relaxation in a fixed cell for the elastic constants, 2 runs (22 atoms, 4×4×4 k-mesh, 3 steps): 13 to 15 s each on 16 vCPUs (AMD EPYC)."]}}